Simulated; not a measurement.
{"property": "core-level binding energies and their shifts (XPS)", "surface": "TiN(111), with a full layer of O in the places of the next N, and H on one O in three", "species": "MoF6 (molybdenum hexafluoride), adsorbed whole. Its Mo is bonded to 1 Ti of the surface; 3 of its F are each bonded to 1 Ti of the surface. It accepts 1 hydrogen bond. Within the slab 3 Ti–N bonds opened.", "structure_from": "r²SCAN+rVV10 in our DFT code relaxed it, after a search with a learned potential. It's a structure in which the adsorbate stays whole, but not the lowest.", "series": ["Core levels after adsorption of compounds of Mo on TiN(111), with a full layer of O in the places of the next N, and H on one O in three, changing the ligands", "Core levels after adsorption of the compounds MF6 on TiN(111), with a full layer of O in the places of the next N, and H on one O in three, changing the central atom M", "Core levels after adsorption of MoF6 on the metals, nitrides and oxides that meet in selective deposition, changing the surface", "Core levels after adsorption of MoF6 on TiN(111), changing how the surface is ended"], "slab": "The slab was cut from the bulk crystal, with 7 atomic layers, of which 4 are Ti. The lowest 3 are held at the bulk's places. A held layer of O covers its back. Here its cell has 48 Ti, 36 N, 24 O, 4 H, Mo and 6 F in all, on 0.93 nm², which makes 1.08 of the added species per nm². The full, ordered layer is an idealised ending.", "definition": "A binding energy is the energy that takes one electron out of that atom's core shell, with the other electrons relaxed and the nuclei held, as in the main line of an X-ray photoelectron spectrum (XPS). It counts from the Fermi level. For a shift from a gas, the clean face's work function is added. A shift is this line less the other, so that a positive one is a higher binding energy. Its initial-state part is the change in the depth of the shell's Kohn–Sham level without a hole, and its final-state part is the rest, which is negative where the hole is better screened. Satellites, multiplets and vibrations are left out.", "method": "Plane-wave PAW DFT in VASP 6.6.1, in r²SCAN, RPBE and PBEsol, all on that one structure, with a cutoff of 450 eV, real-space projectors, Gaussian smearing of 0.15 eV, a shifted 3×3 mesh, and the Coulomb kernel cut off across the vacuum. The PAW files are Ti_sv, N_GW, O, H, Mo_sv and F. Each energy is the difference of two self-consistent total energies, with and without the hole (ΔSCF). The hole is spherical and has no spin, and the rest of the core is frozen. The runs are spin-polarised, with a free moment. The electron goes to the Fermi level. Our own classical correction, for a charge and its mirror image with the calculated dipole, takes out the repulsion of the hole's periodic images. Where a run lost the species' moment, it was started again with a moment held at first and then freed, and the lower state is used, unless that start failed or strongly magnetised the slab. Charges are Bader's, from critic2, and count the hole's own. They're only a rough guide to a shift, since a hole makes its atom's basin swell, and the border between two atoms of one element moves easily. So a species' gain of Bader electrons overstates what the hole draws from the slab, most of all where its atom is bonded to the surface. A bond here is a distance within about 0.4 Å of the sum of two covalent radii.", "scale": "The calculation gives only differences, so each functional is made to match one measured line of each element, which no shift depends on: Mo 3d5/2 at 227.9 eV from the Fermi level in molybdenum (as given by the X-Ray Data Booklet); F 1s at 694.31 eV in HF gas (as given by Beach, 1985); Ti 2p3/2 at 453.8 eV from the Fermi level in titanium (as given by the X-Ray Data Booklet); N 1s at 405.52 eV in NH3 gas (as given by Jana and Herbert, 2023).", "known_errors": "Our lab check was on faces of metals, clean and with atoms or small molecules. r²SCAN missed 19 measured shifts of the substrate's own top atoms by 0.07 eV on average, or 20% of their mean size (RPBE by 0.06 eV and PBEsol by 0.06 eV), and by 0.1 at most, and had the right sign in 15 of the 15 of 0.2 eV or more. It missed 34 binding energies by 0.20 eV on average, or 0.05% (RPBE by 0.26 eV and PBEsol by 0.27 eV), and by 0.7 at most. In a change of those from one species or surface to another it missed by 0.29 eV, or 23% of the changes' mean size. That met our own marks. It had no case like this one, with such a species on this sort of substrate, so these values' errors may be larger. A transition metal's own line in a compound is less sure: r²SCAN missed 6 measured shifts of Ti, Cr, Fe and Co between gases by 0.45 eV on average, or 18% (HSE06 by 0.30 eV). The scale of Mo and Ti is set in a metallic crystal, and carries over to other materials less well. On such scales r²SCAN's binding energies of gases were off from measurements by -0.1 to +0.1 eV for Sn, -1.2 to -0.3 eV for Ti, -1.1 to -0.3 eV for Cr, +0.3 to +0.4 eV for Fe and +0.2 to +0.9 eV for Co (at most 0.3%), and no other element was tested. A distance between such a line and another element's has that error too, and shifts between like compounds should be surer. On the molecules by which we chose the PAW files, r²SCAN's shifts differed on average from those of all-electron PySCF, whose whole core relaxes, by 0.17 eV for Mo (3%; 4 molecules; 0.04 eV in the final-state part alone), 0.03 eV for F (3%; 8 molecules; 0.01 eV in the final-state part alone), 0.09 eV for Ti (3%; 3 molecules; 0.10 eV in the final-state part alone) and 0.04 eV for N (1%; 8 molecules; 0.02 eV in the final-state part alone). In tests on Al, Cu or Ru, a line moved by 0.02 eV on average and 0.07 at most with the holes twice as far apart, at the same coverage (6 holes, in PBEsol); by 0.01 eV on average and 0.02 at most with a finer k-mesh (6 holes, in PBEsol); by 0.04 eV on average and 0.14 at most with a cutoff of 600 eV and exact projectors (6 holes, in r²SCAN). At the top of a tall species the holes' distance moved one by 0.11 eV. No thicker slab of a metal was tested. No shift of a surface species from a free molecule was checked against measurements, and such a one also has the error of the face's vacuum level. The lines are for this coverage, and include the field of the species in the other cells. In three PBEsol tests outside metals, a quarter of the coverage moved a line by 0.14 to 0.37 eV, or 14 to 27% of the species' change to the vacuum level. A line also depends on its structure: bonds 0.02 Å shorter moved one molecule's Hf 4f by 0.22 eV.", "substrate": {"about": "Its own lines are of a hole in a supercell of 128 atoms of the bulk crystal, at the slab's calculated lattice. The scales' crystals have lattices of their own, so even a pure metal's line can differ a little from the one that sets its scale.", "binding_energy_eV": {"Ti 2p3/2": {"r²SCAN": 454.73, "RPBE": 454.75, "PBEsol": 454.76}, "N 1s": {"r²SCAN": 397.22, "RPBE": 397.22, "PBEsol": 397.43}}, "clean_face's_work_function_eV": {"r²SCAN": 3.48, "RPBE": 3.35, "PBEsol": 3.56}, "work_function_with_the_species_in_r²SCAN_eV": 5.83}, "lines": [{"line": "Mo 3d5/2", "atom": "Mo1", "which_is": "Mo in MoF6, bonded to 6 F, and to Ti of the surface", "atoms_like_it_with_itself": 1, "bond_lengths_ang": {"F": [1.84, 1.85, 1.85, 2.03, 2.08, 2.12], "surface Ti": [2.53]}, "height_over_the_clean_face's_outermost_heavy_atom_ang": 3.5, "doubt": "The atom has a moment, so its measured line is split by the hole's spin, and this is only about the mean of those parts.", "binding_energy_eV": {"r²SCAN": 229.49, "RPBE": 229.61, "PBEsol": 229.67}, "shifts": [{"from": "free MoF6's Mo bonded to 6 F", "eV": {"r²SCAN": -10.7, "RPBE": -9.96, "PBEsol": -9.69}, "initial-state_part_in_r²SCAN_eV": -5.93, "final-state_part_in_r²SCAN_eV": -4.77}], "in_r²SCAN": {"bader_charge_without_and_with_the_hole_e": [2.46, 2.14], "species'_gain_of_bader_electrons_with_the_hole": 1.19, "moment_without_and_with_the_hole_muB": [0.76, 1.83], "correction_for_the_hole's_images_already_included_eV": -0.03}}, {"line": "F 1s", "atom": "F2", "which_is": "F in MoF6, bonded to Mo, and to Ti of the surface", "atoms_like_it_with_itself": 3, "bond_lengths_ang": {"Mo": [2.12], "surface Ti": [2.02]}, "hydrogen_bonds": ["accepted from O, 1.76 Å from the H"], "height_over_the_clean_face's_outermost_heavy_atom_ang": 2.0, "binding_energy_eV": {"r²SCAN": 684.62, "RPBE": 684.62, "PBEsol": 684.83}, "shifts": [{"from": "free MoF6's F bonded to Mo", "eV": {"r²SCAN": -5.04, "RPBE": -4.91, "PBEsol": -4.71}, "initial-state_part_in_r²SCAN_eV": -2.92, "final-state_part_in_r²SCAN_eV": -2.12}], "in_r²SCAN": {"bader_charge_without_and_with_the_hole_e": [-0.72, -0.02], "species'_gain_of_bader_electrons_with_the_hole": 0.56, "range_of_the_like_atoms'_initial-state_shifts_from_this_one_eV": [-0.26, 0.03], "correction_for_the_hole's_images_already_included_eV": -0.01}}, {"line": "F 1s", "atom": "F3", "which_is": "F in MoF6, bonded to Mo", "atoms_like_it_with_itself": 2, "bond_lengths_ang": {"Mo": [1.85]}, "height_over_the_clean_face's_outermost_heavy_atom_ang": 4.7, "doubt": "The hole draws much of an electron from the slab, although it lies over 4 Å above the surface. That state may be weak in a spectrum, whose main line would then lie higher.", "binding_energy_eV": {"r²SCAN": 683.41, "RPBE": 683.61, "PBEsol": 683.75}, "shifts": [{"from": "free MoF6's F bonded to Mo", "eV": {"r²SCAN": -6.25, "RPBE": -5.92, "PBEsol": -5.78}, "initial-state_part_in_r²SCAN_eV": -3.69, "final-state_part_in_r²SCAN_eV": -2.56}], "in_r²SCAN": {"bader_charge_without_and_with_the_hole_e": [-0.59, 0.03], "species'_gain_of_bader_electrons_with_the_hole": 0.85, "range_of_the_like_atoms'_initial-state_shifts_from_this_one_eV": [0.0, 0.12], "correction_for_the_hole's_images_already_included_eV": -0.14}}, {"line": "F 1s", "atom": "F4", "which_is": "F in MoF6, bonded to Mo", "atoms_like_it_with_itself": 1, "bond_lengths_ang": {"Mo": [1.84]}, "height_over_the_clean_face's_outermost_heavy_atom_ang": 3.5, "binding_energy_eV": {"r²SCAN": 684.11, "RPBE": 684.31, "PBEsol": 684.47}, "shifts": [{"from": "free MoF6's F bonded to Mo", "eV": {"r²SCAN": -5.55, "RPBE": -5.22, "PBEsol": -5.07}, "initial-state_part_in_r²SCAN_eV": -2.83, "final-state_part_in_r²SCAN_eV": -2.72}], "in_r²SCAN": {"bader_charge_without_and_with_the_hole_e": [-0.59, 0.03], "species'_gain_of_bader_electrons_with_the_hole": 0.86, "correction_for_the_hole's_images_already_included_eV": -0.02}}, {"line": "Ti 2p3/2", "atom": "Ti5", "which_is": "surface Ti bonded to 3 O, and to 3 F and Mo of the species", "atoms_like_it_with_itself": 1, "bond_lengths_ang": {"O": [1.89, 1.98, 2.15], "species F": [2.01, 2.02, 2.04], "species Mo": [2.53]}, "height_over_the_clean_face's_outermost_heavy_atom_ang": 1.0, "binding_energy_eV": {"r²SCAN": null, "RPBE": null, "PBEsol": null}}], "agreement_of_the_functionals": {"shifts_whose_sign_they_agree_on": 4, "shifts_whose_sign_they_disagree_on": 0, "their_mean_span": "0.57 eV, or 8% of the shifts' mean size"}, "clean_face's_top_atoms'_binding_energies_in_r²SCAN_eV": ["Ti bonded to 3 O and 3 N, 1.1 Å deep: 455.04", "Ti bonded to 6 N, 3.6 Å deep: 454.60"], "structure": {"about": "In Å, with z along the outward normal. The atoms with lines are numbered, and the rest of the species and the slab's nearest atoms follow.", "cell_ang": [[10.347, 0.0, 0.0], [-5.174, 8.961, 0.0], [0.0, 0.0, 25.0]], "atoms": ["Mo1 0.00 0.00 0.00", "F2 0.33 1.51 -1.45", "F3 -0.64 -1.25 1.21", "F4 1.84 -0.11 0.04", "Ti5 -0.37 -0.07 -2.50", "F -0.51 1.39 1.11", "F 0.11 -1.61 -1.31", "F -1.76 0.02 -1.02", "H 1.11 2.67 -2.53", "O 1.24 -0.19 -3.48", "O -1.39 1.29 -3.52", "O -1.44 -1.72 -3.35", "H -1.65 -2.22 -2.55", "O 1.21 2.81 -3.49", "O 1.19 -3.18 -3.60", "O -3.97 -0.20 -3.59", "Ti 2.04 1.23 -4.63", "Ti -0.58 2.71 -4.61", "Ti 1.94 -1.65 -4.61", "H 3.75 -1.69 -2.51", "Ti -3.00 1.20 -4.59"]}, "run_times": ["the ground state of a slab in VASP, in PBEsol and then RPBE and then r²SCAN (119 atoms): 12,102 s on 16 vCPUs (AMD EPYC).", "the ground state of a slab in VASP, in r²SCAN and then RPBE and then PBEsol (119 atoms): 5,858 s on 16 vCPUs (AMD EPYC).", "a core hole of a slab in VASP, in PBEsol and then RPBE and then r²SCAN, 5 runs (119 atoms): 9,412 to 16,456 s each on 16 vCPUs (AMD EPYC).", "a core hole of a slab in VASP, in r²SCAN and then RPBE and then PBEsol (119 atoms): 19,358 s on 16 vCPUs (AMD EPYC)."]}